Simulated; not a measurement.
{"formula": "La3Pt4In7", "space_group": "C2/m", "property": "relaxed structure and formation energy", "method": {"name": "r²SCAN", "program": "our DFT code", "known_error": "On alloys and other crystals with few anions or none in our tests, it missed measured formation enthalpies by 0.05 eV per atom and volumes by 1.5% on average. Its competing phases and elements may have used any of our builds. Put on one zero, their energies agreed within 0.13 meV per atom in nine of ten, but about one magnetic run in fifty ended in another state."}, "notes": ["A learned potential took the relaxation's first steps, and DFT finished it. No distortion of lower symmetry was looked for, except any that an order of spins or orbitals brings, so the crystal may be unstable against one.", "The values with spin–orbit coupling rest on a further run, with no atom moved. All the others leave it out. In our tests on six compounds, our DFT code and VASP differed by 0.01 eV per atom on average in the coupling's effect on the formation energy.", "The hull is built from a list of measured and predicted phases of these elements, in the same method. Most of those were relaxed by a learned potential and then loosely by DFT, which in a few left the potential's cell as it was.", "In our tests the cohesive energies of 22 transition metals missed by 0.4 eV per atom on average, and a compound carries its elements' errors in proportion.", "The states at the Fermi level are averaged over about 0.1 eV.", "A label such as La1 counts that element's sites, in the structure's order.", "The formation energy is relative to double hcp La, fcc Pt and tetragonal In.", "Our list of phases has no other structure of this formula, so none was compared."], "structure": {"cell": {"a": 16.855, "b": 4.541, "c": 10.205, "beta": 123.81}, "sites": [["La", "2a", 0, 0, 0], ["La", "4i", 0.3077, 0, 0.2986], ["Pt", "4i", 0.1184, 0, 0.8441], ["Pt", "4i", 0.3384, 0, 0.7262], ["In", "2c", 0, 0, 0.5], ["In", "4i", 0.162, 0, 0.4294], ["In", "4i", 0.3186, 0, 0.9719], ["In", "4i", 0.4944, 0, 0.7121]], "relaxed_in": "r²SCAN", "before_relaxation": {"source": "a calculated one from the Alexandria database", "space_group": "C2/m", "cell": {"a": 16.93, "b": 4.537, "c": 10.318, "beta": 123.66}, "sites": [["La", "2a", 0, 0, 0], ["La", "4i", 0.308, 0, 0.2982], ["Pt", "4i", 0.1179, 0, 0.8414], ["Pt", "4i", 0.3381, 0, 0.7296], ["In", "2c", 0, 0, 0.5], ["In", "4i", 0.1627, 0, 0.4307], ["In", "4i", 0.3182, 0, 0.973], ["In", "4i", 0.4934, 0, 0.7116]]}}, "values": {"formation_energy_eV_per_atom": -0.884, "energy_above_hull_meV_per_atom": 10, "cohesive_energy_eV_per_atom": 4.55, "band_gap_eV": 0.0, "states_at_fermi_level_per_eV_per_atom": 0.49, "unenhanced_sommerfeld_coefficient_mJ_per_K2_per_mol_of_atoms": 1.14, "density_g_per_cm3": 10.24, "volume_Å3_per_atom": 23.18, "magnetic_order": "none", "formation_energy_with_spin_orbit_eV_per_atom": -0.871, "band_gap_with_spin_orbit_eV": 0.0, "states_at_fermi_level_with_spin_orbit_per_eV_per_atom": 0.49, "dimensions_of_bonding": 3, "is_polar": false, "nearest_neighbours_Å": {"Pt–In": 2.71, "La–Pt": 3.17}, "neighbours": {"La1": "6 Pt (2 at 3.17 and 4 at 3.45 Å) and 10 In (2 at 3.65, 4 at 3.67 and 4 at 3.69 Å)", "La2": "4 Pt (2 at 3.25 and 2 at 3.29 Å) and 10 In at 3.28 to 3.60 Å", "Pt1": "6 In at 2.76 to 2.92 Å and 3 La (1 at 3.17 and 2 at 3.29 Å)", "Pt2": "5 In (2 at 2.71, 2 at 2.77 and 1 at 2.83 Å) and 4 La (2 at 3.25 and 2 at 3.45 Å)", "In1": "2 Pt at 2.92 Å, 6 In (4 at 3.17 and 2 at 3.19 Å) and 4 La at 3.53 Å [cuboctahedron]", "In2": "3 Pt (2 at 2.77 and 1 at 2.83 Å), 5 In (2 at 3.15, 1 at 3.19 and 2 at 3.36 Å) and 4 La (1 at 3.39, 2 at 3.40 and 1 at 3.65 Å)", "In3": "4 Pt (1 at 2.71, 2 at 2.76 and 1 at 2.86 Å), 1 In at 3.00 Å and 5 La (2 at 3.28, 1 at 3.44 and 2 at 3.69 Å) [2 more In at 3.51 Å]", "In4": "3 Pt (1 at 2.71 and 2 at 2.87 Å), 5 In (1 at 3.00, 2 at 3.15 and 2 at 3.17 Å) and 4 La (1 at 3.40, 1 at 3.60 and 2 at 3.67 Å)"}, "lowest_mixture_of_other_formulas": [{"formula": "La2Pt3In5", "space_group": "Cmc2_1", "share_of_atoms": 0.714, "formation_energy_eV_per_atom": -0.891, "structure_is_from": "Alexandria"}, {"formula": "LaPtIn4", "space_group": "Cmcm", "share_of_atoms": 0.143, "formation_energy_eV_per_atom": -0.697, "structure_is_by_analogy": true}, {"formula": "LaPtIn", "space_group": "P-62m", "share_of_atoms": 0.143, "formation_energy_eV_per_atom": -1.104, "structure_is_from": "the Materials Project"}], "energy_above_that_mixture_meV_per_atom": 10}, "notes_on_the_results": {"notes": ["The relaxed crystal is itself among the listed phases, one from Alexandria.", "No lower state came from starting with parallel or opposed spins."]}, "run_times": {"relaxation_and_ground_state": ["The learned potential PET-MAD, first guess at the structure, which DFT may not use (14 atoms): 14 s on 4 vCPUs (Intel Xeon).", "Our DFT code, r²SCAN single point, 13 runs: from 10 s (14 atoms, 120 k-points, light settings) to 2.5 min (28 atoms, 72 k-points, spin-polarised, light settings) on 4 vCPUs, summing to 11 min.", "Our DFT code, r²SCAN single point (28 atoms, 60 k-points, spin-polarised, light settings): 4 s on one H100 GPU.", "Our DFT code, r²SCAN single point (28 atoms, 60 k-points, spin-polarised, light settings): 29 s on 16 vCPUs (Intel Xeon).", "Our DFT code, r²SCAN relaxation (14 atoms, 135 k-points, 6 steps): 82 s on 4 vCPUs (Intel Xeon Platinum 8488C).", "Our DFT code, r²SCAN single point with band energies (14 atoms, 135 k-points, bands at 218 k-points): 95 s on 4 vCPUs (Intel Xeon 6975P-C).", "Our DFT code, r²SCAN single point with density of states (14 atoms, 81 k-points, 648-point k-mesh for the density of states): 62 s on 4 vCPUs (Intel Xeon Platinum 8488C).", "Our DFT code, r²SCAN+SOC single point with density of states (14 atoms, 81 k-points, 648-point k-mesh for the density of states): 91 s on 16 vCPUs (Intel Xeon).", "Together these used 92 vCPU-minutes and 4 s of an H100."]}}